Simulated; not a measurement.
{"material": "amorphous SiO₂/largely crystalline HfO₂ with an oxide layer of Eu, at 3.6×10¹⁴ cations/cm²", "family": "thinner and thicker dipole layers between amorphous silica and largely crystalline hafnia", "design": {"dopant": "Eu", "codopant": null, "share": 50, "cations": 4}, "added_cations_1e14_per_cm2": {"Eu": 3.63}, "method": "Learned potentials made this structure. NEP89 quenched the two films, and PET-MAD relaxed them, and then, with every mass set to 25 u, melted the middle of the stack at 5000 K, held it at 3200 K for 4.5 ps, cooled it to 1400 K in 9 ps and then to 100 K, and relaxed it. r²SCAN in VASP at 420 eV (PAW, Γ point, dipole correction) then relaxed it for up to 12 steps, towards 0.12 eV/Å. Atoms tagged 0 stayed where the potentials put them, and those tagged 2 moved as one body. A threshold shift is the vacuum step of a blank, which is the same stack with a layer of HfO₂, less this stack's. The learned potential is poor for open 4f shells, so it melted Y in place of Eu, and only the DFT relaxation tells the two apart. There Eu is trivalent, with its 4f electrons held in the core, so their levels are left out of the gap. Our DFT code has no PAW file of Eu, Gd or Yb with 4f in the core, so VASP calculated these cells. The undoped ones are our DFT code's. The blank's layer has as many cations as this one. What HSE06 adds to the blank is taken from a blank with eight. No cell was tested for whether bonds still join the silica to the hafnia.", "check_against_measurements": "At this dose the method failed its check. With La, Al and Y, mean shifts from the blank were 0.165 V off, where predicting no shift gives 0.166, though the three came out in the measured order. From the stack with no layer, which wasn't the check's zero, they were 0.05 V off. The measured values were interpolated or scaled from other doses, and the other elements and quantities are unchecked at this one. No measured shift was compared for Eu.", "limits": "There is no silicon channel, gate metal or fixed charge, and the layer was put at the interface by hand. The potentials have no explicit long-range electrostatics. PET-MAD's energies favour large dipoles more than r²SCAN's do, so it probably exaggerates differences between layers. The slab's free faces can set its gap. The melt's height is fixed by an assumed volume for each oxide, which the added thickness mostly repeats.", "note": "This is one small glass. Its step scatters from glass to glass by 0.6 to 1.2 V, depending on the layer, so only the mean of many is a prediction. A state's shares are of its weight inside VASP's PAW spheres, and another division would give other shares.", "zero_of_the_shifts": "The blank only adds HfO₂ to HfO₂, which should shift nothing, yet its vacuum step lies 0.21 ± 0.05 V from that of the stack with no layer, for an unknown cause. So the zero of these shifts is unsure by about that much, and those from the blank were mostly more negative than the measured ones.", "threshold_shift_of_all_cells_V": {"mean": -0.26, "standard_error": 0.078, "cells": 127, "mean_from_the_stack_with_no_layer": -0.049}, "r2SCAN": {"vacuum_step_hafnia_less_silica_eV": -0.526, "slab_gap_eV": 3.88, "highest_filled_state_shares": {"O": 0.94, "Si": 0.0, "Hf": 0.06, "Eu": 0.0}, "lowest_empty_state_shares": {"O": 0.16, "Si": 0.0, "Hf": 0.81, "Eu": 0.03}, "threshold_shift_V": -1.394, "largest_force_left_eV_per_angstrom": 0.181, "dopants": {"Eu": {"effective_coordination_number": 5.36, "oxygen_bond_angstrom": 2.319, "share_of_its_oxygens_on_Si": 0.45, "share_of_its_oxygens_on_Hf": 0.75}}, "Si_O_Si_bridges": 42, "oxygens_on_one_Si": 13, "O_O_bonds": 0}, "structure_from_the_learned_potentials": {"cell_angstrom": [10.5, 10.5, 28.0], "elements": "O O O O O O O O Si O Si O O O Si O Si O O Si O Si O O Si Si Si O O O Si O O O Si O Si O O O Si O O O O O O O O Si Si Si Si O Si O O O O Si O O Si O Si O Si O O O Si Si Hf O O Hf Hf O O O O Hf O O O O O Hf O Hf O O O O Hf O O Hf O Hf O Hf O O O O O O Hf O O O O Hf Hf Hf O Hf O O Hf O O O Hf O Hf O O O Hf Hf O O Hf O Hf O O O Hf O Hf O O Eu O O Eu Eu O O Eu O", "tags": "0010101011011011001010000001111001010101011010001010001011110011101010112121222212122121111211212112121222112222121121221121221221221121111212111111111111", "positions_angstrom": [[5.346, 7.885, 5.591], [6.791, 5.822, 5.992], [10.023, 0.241, 9.586], [0.037, 2.566, 6.807], [1.411, 5.683, 17.065], [3.437, 4.273, 8.226], [7.98, 3.961, 12.127], [1.665, 0.792, 5.839], [7.247, 8.798, 11.042], [7.525, 10.278, 10.479], [1.586, 2.216, 6.601], [7.186, 5.103, 9.932], [1.441, 9.196, 10.769], [2.336, 8.826, 7.337], [8.412, 0.698, 9.511], [1.826, 3.575, 10.07], [7.77, 0.373, 6.44], [4.191, 5.452, 5.967], [4.151, 1.671, 14.627], [1.474, 7.513, 7.814], [5.328, 4.066, 11.445], [8.383, 5.905, 6.261], [7.542, 0.557, 8.035], [5.347, 9.317, 7.787], [9.937, 8.491, 6.051], [5.214, 8.133, 8.902], [2.143, 9.734, 5.976], [0.038, 3.007, 12.009], [6.39, 8.906, 12.438], [3.936, 8.423, 9.874], [0.544, 0.053, 10.892], [5.153, 6.782, 7.987], [8.458, 3.424, 8.126], [3.05, 2.998, 12.353], [2.932, 2.97, 9.041], [5.24, 1.473, 12.1], [5.375, 6.476, 6.389], [9.028, 9.521, 14.382], [8.534, 5.994, 7.886], [6.521, 6.07, 12.576], [9.028, 3.075, 6.628], [8.254, 1.407, 13.502], [9.648, 4.5, 10.117], [8.937, 9.77, 6.14], [2.874, 7.231, 11.88], [9.098, 7.178, 5.514], [3.725, 9.862, 5.535], [1.899, 6.135, 7.034], [8.483, 2.116, 10.349], [8.52, 4.809, 8.996], [2.279, 6.209, 13.075], [2.922, 4.879, 6.795], [5.168, 9.394, 6.159], [10.449, 7.977, 7.505], [9.486, 0.374, 13.631], [0.84, 8.941, 5.272], [6.478, 7.995, 9.869], [1.67, 1.121, 11.346], [10.074, 10.43, 12.19], [1.55, 3.555, 11.647], [6.382, 10.398, 5.726], [2.355, 1.893, 7.987], [2.486, 8.018, 10.48], [4.11, 2.312, 9.906], [5.142, 3.328, 17.71], [8.192, 1.866, 5.931], [4.492, 2.696, 11.414], [2.261, 3.598, 6.003], [1.745, 7.12, 9.36], [8.988, 4.465, 5.776], [9.171, 3.332, 11.184], [6.746, 4.888, 11.49], [3.903, 2.278, 22.303], [8.564, 8.031, 11.556], [2.614, 4.031, 22.673], [8.181, 7.96, 13.532], [1.237, 4.029, 21.203], [0.115, 9.28, 20.907], [7.895, 5.773, 20.712], [7.89, 9.274, 20.712], [5.327, 9.796, 17.396], [3.9, 9.278, 22.304], [6.048, 3.479, 14.243], [5.368, 5.778, 20.905], [5.054, 7.528, 22.724], [1.238, 4.123, 19.153], [2.641, 9.278, 20.72], [3.997, 3.792, 14.706], [0.747, 2.254, 17.467], [9.111, 2.038, 18.844], [6.224, 0.099, 15.12], [7.859, 7.526, 22.664], [7.869, 9.046, 17.341], [8.989, 6.348, 14.187], [1.237, 7.53, 21.205], [9.024, 6.873, 18.393], [2.609, 0.528, 22.675], [7.035, 0.473, 17.091], [6.328, 7.268, 18.902], [3.905, 5.778, 22.301], [1.584, 7.114, 14.184], [6.488, 4.029, 21.198], [4.128, 8.083, 15.933], [10.3, 7.53, 22.728], [5.056, 4.028, 22.726], [2.611, 7.531, 22.676], [1.487, 5.039, 12.313], [9.058, 4.162, 18.536], [9.148, 9.278, 22.296], [2.645, 5.782, 20.72], [0.118, 2.28, 20.907], [5.364, 9.28, 20.908], [2.213, 3.386, 15.348], [9.15, 2.279, 22.296], [6.281, 1.566, 13.787], [4.208, 10.216, 15.725], [5.051, 0.529, 22.728], [0.187, 5.73, 18.654], [7.858, 0.53, 22.661], [10.298, 0.529, 22.725], [7.468, 5.566, 18.572], [7.414, 0.862, 18.982], [7.861, 4.031, 22.674], [2.274, 10.46, 16.134], [6.481, 0.53, 21.196], [7.892, 2.287, 20.713], [9.638, 8.853, 18.657], [0.12, 5.781, 20.912], [10.302, 4.027, 22.727], [6.56, 7.559, 14.841], [1.235, 0.529, 21.203], [9.15, 5.777, 22.299], [6.098, 4.044, 18.86], [0.819, 7.62, 19.082], [6.484, 7.53, 21.195], [4.532, 4.387, 16.531], [0.349, 0.556, 16.566], [3.721, 2.766, 18.211], [10.254, 0.339, 18.871], [2.643, 2.276, 20.721], [6.188, 7.93, 16.994], [5.365, 2.28, 20.907], [2.145, 3.629, 17.374], [6.014, 2.227, 16.931], [3.685, 5.628, 13.745], [1.853, 7.703, 16.191], [0.278, 0.93, 14.506], [3.665, 9.66, 13.808], [2.365, 0.893, 13.47], [4.812, 7.792, 13.497], [8.874, 1.353, 16.857], [6.92, 5.904, 16.731], [7.286, 5.294, 14.677], [0.144, 9.034, 16.936]]}, "structure_after_r2SCAN": {"cell_angstrom": [10.5, 10.5, 28.0], "elements": "O O O O O O O O Si O Si O O O Si O Si O O Si O Si O O Si Si Si O O O Si O O O Si O Si O O O Si O O O O O O O O Si Si Si Si O Si O O O O Si O O Si O Si O Si O O O Si Si Hf O O Hf Hf O O O O Hf O O O O O Hf O Hf O O O O Hf O O Hf O Hf O Hf O O O O O O Hf O O O O Hf Hf Hf O Hf O O Hf O O O Hf O Hf O O O Hf Hf O O Hf O Hf O O O Hf O Hf O O Eu O O Eu Eu O O Eu O", "tags": "0010101011011011001010000001111001010101011010001010001011110011101010112121222212122121111211212112121222112222121121221121221221221121111212111111111111", "positions_angstrom": [[5.346, 7.885, 5.591], [6.791, 5.822, 5.992], [10.072, 0.21, 9.554], [0.037, 2.566, 6.807], [1.466, 4.998, 16.816], [3.437, 4.273, 8.226], [7.94, 3.847, 12.071], [1.665, 0.792, 5.839], [7.338, 8.677, 10.998], [7.628, 10.164, 10.46], [1.586, 2.216, 6.601], [7.155, 5.046, 9.87], [1.608, 9.286, 10.876], [2.336, 8.826, 7.337], [8.433, 0.64, 9.489], [1.822, 3.477, 10.086], [7.77, 0.373, 6.44], [4.191, 5.452, 5.967], [4.278, 1.292, 14.599], [1.474, 7.513, 7.814], [5.333, 3.887, 11.328], [8.383, 5.905, 6.261], [7.542, 0.557, 8.035], [5.347, 9.317, 7.787], [9.937, 8.491, 6.051], [5.214, 8.133, 8.902], [2.143, 9.734, 5.976], [-0.071, 2.85, 12.003], [6.512, 8.739, 12.407], [3.947, 8.346, 9.91], [0.547, 0.045, 10.882], [5.153, 6.782, 7.987], [8.458, 3.424, 8.126], [3.196, 2.712, 12.35], [2.932, 2.97, 9.041], [5.369, 1.247, 11.974], [5.375, 6.476, 6.389], [9.049, 9.275, 14.298], [8.534, 5.994, 7.886], [6.519, 5.918, 12.474], [9.028, 3.075, 6.628], [8.221, 1.202, 13.575], [9.63, 4.472, 10.124], [8.937, 9.77, 6.14], [2.79, 6.982, 11.81], [9.098, 7.178, 5.514], [3.725, 9.862, 5.535], [1.899, 6.135, 7.034], [8.456, 2.061, 10.287], [8.52, 4.809, 8.996], [2.274, 5.881, 12.993], [2.922, 4.879, 6.795], [5.168, 9.394, 6.159], [10.449, 7.977, 7.505], [9.462, 0.179, 13.611], [0.84, 8.941, 5.272], [6.504, 7.959, 9.818], [1.579, 1.251, 11.361], [10.065, 10.344, 12.144], [1.54, 3.098, 11.634], [6.382, 10.398, 5.726], [2.355, 1.893, 7.987], [2.488, 7.962, 10.523], [4.099, 2.195, 9.838], [5.228, 2.726, 17.424], [8.192, 1.866, 5.931], [4.565, 2.475, 11.349], [2.261, 3.598, 6.003], [1.667, 7.185, 9.375], [8.988, 4.465, 5.776], [9.152, 3.259, 11.138], [6.704, 4.739, 11.394], [3.982, 1.646, 22.018], [8.654, 7.863, 11.444], [2.693, 3.4, 22.388], [8.27, 7.689, 13.421], [1.317, 3.398, 20.919], [0.194, 8.649, 20.622], [7.974, 5.142, 20.428], [7.969, 8.644, 20.427], [5.451, 9.307, 17.266], [3.979, 8.646, 22.019], [5.948, 3.185, 14.029], [5.448, 5.148, 20.621], [5.133, 6.897, 22.44], [1.364, 3.527, 18.906], [2.721, 8.647, 20.436], [3.987, 3.459, 14.508], [0.806, 1.671, 17.369], [9.188, 1.458, 18.639], [6.233, -0.411, 14.948], [7.939, 6.895, 22.38], [7.961, 8.5, 17.146], [9.144, 6.082, 13.936], [1.316, 6.9, 20.92], [9.101, 6.259, 18.119], [2.688, -0.103, 22.39], [7.157, -0.074, 16.842], [6.436, 6.682, 18.692], [3.984, 5.146, 22.016], [1.614, 6.772, 14.134], [6.568, 3.398, 20.914], [4.266, 7.653, 15.806], [10.379, 6.899, 22.444], [5.135, 3.397, 22.441], [2.691, 6.9, 22.392], [1.553, 4.608, 12.363], [9.134, 3.566, 18.322], [9.227, 8.646, 22.011], [2.724, 5.15, 20.435], [0.197, 1.649, 20.622], [5.443, 8.649, 20.624], [2.25, 2.737, 15.118], [9.229, 1.648, 22.012], [6.222, 1.216, 13.76], [4.28, 9.799, 15.668], [5.13, -0.102, 22.443], [0.245, 5.076, 18.391], [7.937, -0.1, 22.376], [10.378, -0.102, 22.44], [7.523, 4.983, 18.316], [7.441, 0.284, 18.733], [7.94, 3.4, 22.389], [2.317, 10.069, 15.97], [6.56, -0.101, 20.911], [7.971, 1.656, 20.428], [9.675, 8.231, 18.431], [0.2, 5.15, 20.627], [10.382, 3.396, 22.442], [6.729, 7.178, 14.742], [1.314, -0.102, 20.918], [9.229, 5.146, 22.014], [6.171, 3.435, 18.592], [0.906, 6.972, 18.781], [6.563, 6.898, 20.91], [4.457, 3.86, 16.413], [0.387, -0.005, 16.448], [3.854, 2.007, 17.883], [10.287, -0.282, 18.648], [2.722, 1.645, 20.436], [6.253, 7.42, 16.812], [5.445, 1.649, 20.623], [2.249, 2.977, 17.162], [6.194, 1.747, 16.568], [3.708, 5.329, 13.663], [1.97, 7.15, 16.211], [0.257, 0.658, 14.494], [3.709, 9.35, 13.75], [2.366, 0.639, 13.597], [4.885, 7.476, 13.421], [8.956, 0.836, 16.68], [6.934, 5.359, 16.507], [7.491, 4.864, 14.427], [0.194, 8.479, 16.736]]}, "run_times": ["melt and quench of 2 cells with the learned potential PET-MAD, 64 runs (154 atoms): 1,886 to 5,614 s each on 4 vCPUs (AMD EPYC, Intel Xeon).", "r²SCAN relaxation in VASP, 127 runs (154 atoms): 874 to 3,984 s each on 16 vCPUs (AMD EPYC, Intel Xeon).", "HSE06 single point in VASP, 4 runs (154 atoms): 1,485 to 1,872 s each on 16 vCPUs (AMD EPYC, Intel Xeon)."]}